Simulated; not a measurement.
{"formula": "Pd12CuZn3", "space_group": "P4/mmm", "property": "relaxed structure and formation energy", "method": {"name": "r²SCAN", "program": "dft", "known_error": "On alloys and other crystals with few anions or none in our tests, it missed measured formation enthalpies by 0.05 eV per atom and volumes by 1.5% on average. Its competing phases and elements may have used any of our builds. Put on one zero, their energies agreed within 0.13 meV per atom in nine of ten, but about one magnetic run in fifty ended in another state."}, "notes": ["A learned potential took the relaxation's first steps, and DFT finished it. No distortion of lower symmetry was looked for, except any that an order of spins or orbitals brings, so the crystal may be unstable against one.", "The hull is built from a list of measured and predicted phases of these elements, in the same method. Most of those were relaxed by a learned potential and then loosely by DFT, which in a few left the potential's cell as it was.", "In our tests the cohesive energies of 22 transition metals missed by 0.4 eV per atom on average, and a compound carries its elements' errors in proportion.", "The states at the Fermi level are averaged over about 0.1 eV.", "A label such as Pd1 counts that element's sites, in the structure's order.", "The formation energy is relative to fcc Pd (ferromagnetic in r²SCAN, unlike the real metal; the moments lower that metal by about 10 meV per Pd atom), fcc Cu and hcp Zn.", "Our list of phases has no other structure of this formula, so none was compared."], "values": {"formation_energy_eV_per_atom": -0.256, "energy_above_hull_meV_per_atom": 35, "cohesive_energy_eV_per_atom": 3.85, "band_gap_eV": 0.0, "states_at_fermi_level_per_eV_per_atom": 1.0, "unenhanced_sommerfeld_coefficient_mJ_per_K2_per_mol_of_atoms": 2.36, "density_g_per_cm3": 11.06, "volume_Å3_per_atom": 14.41, "magnetic_order": "none", "dimensions_of_bonding": 3, "is_polar": false, "nearest_neighbours_Å": {"Pd–Cu": 2.72, "Pd–Pd": 2.72, "Pd–Zn": 2.73}, "neighbours": {"Pd1": "8 Pd at 2.72 Å and 4 Cu at 2.73 Å [cuboctahedron]", "Pd2, Pd3 and Pd5": "4 Zn at 2.73 to 2.74 Å and 8 Pd at 2.73 to 2.74 Å [cuboctahedron]", "Pd4": "8 Pd (2 at 2.72 and 6 at 2.73 Å), 2 Cu at 2.72 Å and 2 Zn at 2.74 Å [cuboctahedron]", "Cu": "12 Pd (8 at 2.72 and 4 at 2.73 Å) [cuboctahedron]", "Zn1 and Zn2": "12 Pd at 2.73 to 2.74 Å [cuboctahedron]"}, "shortest_distances_of_other_pairs_Å": {"Cu–Cu": 3.86, "Zn–Zn": 3.86, "Cu–Zn": 3.86}, "lowest_mixture_of_other_formulas": [{"formula": "Pd8Zn", "space_group": "I4/mmm", "share_of_atoms": 0.516, "formation_energy_eV_per_atom": -0.166, "structure_is_from": "OQMD"}, {"formula": "Pd2Zn", "space_group": "Pnma", "share_of_atoms": 0.297, "formation_energy_eV_per_atom": -0.48, "structure_is_from": "the Materials Project"}, {"formula": "Pd3Cu2Zn", "space_group": "P-3m1", "share_of_atoms": 0.188, "formation_energy_eV_per_atom": -0.336, "structure_is_by_analogy": true}], "energy_above_that_mixture_meV_per_atom": 35}, "structure": {"cell": {"a": 3.858, "c": 15.495}, "sites": [["Pd", "1a", 0, 0, 0], ["Pd", "1b", 0, 0, 0.5], ["Pd", "2g", 0, 0, 0.248], ["Pd", "4i", 0, 0.5, 0.1233], ["Pd", "4i", 0, 0.5, 0.374], ["Cu", "1c", 0.5, 0.5, 0], ["Zn", "1d", 0.5, 0.5, 0.5], ["Zn", "2h", 0.5, 0.5, 0.2491]], "relaxed_in": "r²SCAN", "before_relaxation": {"source": "a calculated one from the Alexandria database", "space_group": "P4/mmm", "cell": {"a": 3.908, "c": 15.694}, "sites": [["Pd", "1a", 0, 0, 0], ["Pd", "1b", 0, 0, 0.5], ["Pd", "2g", 0, 0, 0.2481], ["Pd", "4i", 0, 0.5, 0.1233], ["Pd", "4i", 0, 0.5, 0.3742], ["Cu", "1c", 0.5, 0.5, 0], ["Zn", "1d", 0.5, 0.5, 0.5], ["Zn", "2h", 0.5, 0.5, 0.2499]]}}, "notes_on_the_results": {"notes": ["No lower state came from starting with parallel or opposed spins. The first, coarse run had moments, which died in the relaxation."]}, "run_times": {"relaxation_and_ground_state": ["The learned potential PET-MAD, first guess at the structure, which DFT may not use (16 atoms): 11 s on 4 vCPUs (AMD EPYC).", "r²SCAN single point, 2 runs (16 atoms): 31 s (243 k-points, light settings) and 36 s (36 k-points, spin-polarised) on 4 vCPUs (Intel Xeon).", "r²SCAN single point, 13 runs (16 atoms): from 10 s (243 k-points, spin-polarised, light settings) to 30 s (864 k-points) on 16 vCPUs, summing to 3.7 min.", "r²SCAN relaxation, 3 runs (16 atoms): from 25 s (196 k-points, spin-polarised, 5 steps) to 71 s (864 k-points, 4 steps) on 16 vCPUs (Intel Xeon), summing to 2.1 min.", "r²SCAN single point with band energies (16 atoms, 196 k-points, bands at 111 k-points): 17 s on 16 vCPUs (Intel Xeon).", "Together these used 1.7 vCPU-hours."]}}